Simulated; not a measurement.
{"formula": "Rb(HF)(H2PO4)", "space_group": "Pna2_1", "property": "electronic permittivity and Born charges", "method": {"name": "HSE06 perturbation theory, with the ions held, on the structure from r²SCAN", "program": "dft", "known_error": "In our tests of HSE06 on 19 crystals without moments, the electronic permittivity was typically 2% from the measured one, and at worst 35% too low, but no tested crystal was molecular or hydrogen-bonded."}, "notes": ["The indices and the reflectance, at normal incidence, hold well below the gap and above the vibrations, and the polarisability is by Clausius and Mossotti's relation. A single permittivity is a mean over directions, and the single index and the reflectance follow from the mean electronic permittivity. The principal indices are listed lowest first, and the birefringence is their spread.", "Tensors have x along a and y in the plane of a and b, and a Born tensor is that of the atom at its site's listed position, with a row for each direction of the field. An element's sites are numbered in the structure's order.", "The structure's stability wasn't tested in HSE06.", "The remaining notes are on the crystal's structure and ground state.", "The gap in r²SCAN is typically 20 to 30% too narrow, by our tests."], "structure": {"cell": {"a": 9.032, "b": 4.628, "c": 11.954}, "sites": [["Rb", "4a", 0.1544, 0.1307, 0], ["H", "4a", 0.1025, 0.8644, 0.2923], ["H", "4a", 0.1027, 0.2493, 0.595], ["H", "4a", 0.214, 0.6801, 0.7909], ["P", "4a", 0.0222, 0.4221, 0.2552], ["O", "4a", 0.0249, 0.4695, 0.6421], ["O", "4a", 0.0988, 0.6645, 0.3273], ["O", "4a", 0.1135, 0.673, 0.8292], ["O", "4a", 0.1287, 0.1684, 0.2474], ["F", "4a", 0.1579, 0.0996, 0.5492]], "relaxed_in": "r²SCAN", "starting_structure": "a measured one from the Crystallography Open Database"}, "values": {"electronic_permittivity": 2.12, "refractive_index": 1.45, "principal_refractive_indices": [1.433, 1.459, 1.471], "birefringence": 0.038, "reflectance_below_the_gap": 0.034, "electronic_polarisability_Å3_per_formula_unit": 8.08, "electronic_permittivity_tensor": [[2.13, 0, 0], [0, 2.16, 0], [0, 0, 2.05]], "born_charges_e": [{"site": "Rb", "mean": 1.24, "tensor": [[1.2, 0.01, -0.05], [0.03, 1.2, 0.07], [-0.02, 0.06, 1.33]]}, {"site": "H1", "mean": 0.85, "tensor": [[0.33, 0.15, -0.06], [0.17, 1.83, -0.54], [-0.04, -0.26, 0.38]]}, {"site": "H2", "mean": 0.96, "tensor": [[0.78, -0.56, -0.43], [-0.56, 1.22, 0.62], [-0.52, 0.72, 0.87]]}, {"site": "H3", "mean": 0.86, "tensor": [[1.87, 0.06, -0.56], [0.25, 0.32, -0.08], [-0.27, 0, 0.38]]}, {"site": "P", "mean": 3.29, "tensor": [[3.35, -0.19, -0.22], [-0.08, 3.49, 0.09], [0.02, -0.03, 3.02]]}, {"site": "O1", "mean": -1.53, "tensor": [[-1.24, 0.37, 0.32], [0.34, -1.5, -0.51], [0.41, -0.53, -1.86]]}, {"site": "O2", "mean": -1.46, "tensor": [[-1.05, -0.32, -0.18], [-0.39, -2.23, -0.19], [-0.19, -0.21, -1.09]]}, {"site": "O3", "mean": -1.47, "tensor": [[-2.31, -0.26, -0.23], [-0.35, -1.0, -0.13], [-0.24, -0.15, -1.11]]}, {"site": "O4", "mean": -1.73, "tensor": [[-1.99, 0.51, -0.13], [0.55, -2.18, 0.22], [-0.1, 0.11, -1.02]]}, {"site": "F", "mean": -1.0, "tensor": [[-0.93, 0.3, 0.25], [0.31, -1.15, -0.37], [0.29, -0.39, -0.9]]}]}, "ground_state": {"method": "r²SCAN", "program": "dft", "energy_above_hull_meV_per_atom": 0, "magnetic_order": "none"}, "run_times": {"this_property": ["HSE06 single point (40 atoms, 6 k-points): 20 s on 16 vCPUs (AMD EPYC).", "HSE06 DFPT permittivity and Born charges with their ground state (40 atoms, 6 k-points, further k-points of its own for the field's response): 97 s on 16 vCPUs (Intel Xeon).", "Together these used 31 vCPU-minutes."]}}